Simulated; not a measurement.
{"formula": "Zr2Pd3Cu", "space_group": "P4mm", "property": "optical response and colour of a metal", "method": {"name": "r²SCAN", "program": "dft", "known_error": "In our tests on 21 metals, its reflectance near 633 nm missed the measured one by 4 percentage points in the median, but by 19 to 28 in copper, TiN and AuAl₂, and in an earlier test by 38 in VN."}, "notes": ["The spectrum is that of independent particles, without local fields or spin–orbit coupling. The free electrons' damping isn't calculated, but taken as 0.1 eV. The transitions between bands are smeared by 0.1 eV, and their lifetimes, which would smooth peaks and dips, are left out.", "A reflectance is a flat surface's at normal incidence, and the colour is that of its mirror reflection in daylight. They and ε are means over polarisations. The film is free-standing and has that mean ε, and the sunlight is AM1.5G. The sphere is far smaller than the wavelength, and a value for a range is a mean over photon energy. The dip is the lowest clear local minimum from 390 to 750 nm, and its place is only rough.", "The lowest plasmon is taken as the first energy at which ε₁ rises through zero with an ε₂ under 2, or under 5 if that zero is sharp. The strongest peak of energy loss can lie far higher. Over 8 eV ε₁ often grazes zero, so the plasmon can be many eV wide, and another zero could have counted. Its energy hasn't been tested against measurement."], "structure": {"cell": {"a": 3.435, "c": 8.52}, "sites": [["Zr", "1a", 0, 0, 0], ["Zr", "1b", 0.5, 0.5, 0.4996], ["Pd", "1a", 0, 0, 0.3227], ["Pd", "1a", 0, 0, 0.6605], ["Pd", "1b", 0.5, 0.5, 0.8474], ["Cu", "1b", 0.5, 0.5, 0.17]], "relaxed_in": "r²SCAN", "starting_structure": "a calculated one from the Open Quantum Materials Database"}, "values": {"unscreened_plasma_energy_of_free_electrons_eV": 4.01, "least_unscreened_plasma_energy_over_polarisations_eV": 3.31, "polarisation_of_plasmon_and_onset": "across c", "lowest_plasmon_eV": 11.13, "interband_onset_eV": null, "reflectance_percent": {"450 nm": 43, "550 nm": 43, "633 nm": 38, "650 nm": 37}, "permittivity_at_633_nm": {"ε1": 11, "ε2": 9.9}, "dip_in_reflectance": {"wavelength_nm": 700, "reflectance_percent": 34}, "interband_ε2": {"0.5 eV": 47, "0.75 eV": 27, "1 eV": 24, "1.25 eV": 13, "1.5 eV": 9.1, "2 eV": 10, "3 eV": 15, "5 eV": 12}, "colour_CIELAB": {"L*": 71, "a*": -4, "b*": -1, "C*": 4}, "sunlight_absorbed_by_an_opaque_piece_percent": 51, "daylight_through_a_10_nm_film_percent": 30, "width_of_hyperbolic_range_eV": 0.0, "absorption_of_a_small_sphere_in_water_um2_per_um3": {"400 to 700 nm": 10, "700 to 1350 nm": 8.8}, "mean_interband_ε2_from_800_to_2500_nm": 22}, "ground_state": {"method": "r²SCAN", "program": "dft", "energy_above_hull_meV_per_atom": 0, "magnetic_order": "none"}, "notes_on_the_results": {"notes": ["The free electrons' plasma energy is 4.01 eV (4.3 across c and 3.3 along c). The plasmon is given for light polarised across c, where the crystal conducts best. That polarisation's ε₁ first rises through zero at 1.59 eV, but with an ε₂ of 9.3 that is too damped to count as a plasmon. The lowest zero that is sharp, or has little loss, is the plasmon at 11.13 eV.", "Up to 8 eV, the mean ε₂ of the transitions between bands has a local peak of 19 at 3.6 eV. For light polarised across c, the ε₂ of the transitions between bands is already over 1 at 0.3 eV, the lowest energy that is looked at, so no onset is given. A clear window, in which it stays under 1 just above the plasmon, is looked for only where the plasmon lies under 5 eV.", "At 633 nm, depending on the polarisation, it reflects 35% across c and 43% along c, a contrast of 8 points.", "Between 0.5 and 5 eV, a small sphere of it in water absorbs with its most prominent peak at 1.57 eV, where its cross-section for each volume is 13 μm² per μm³ and ε is −0.52 + 9.5i for the polarisation that absorbs most. By 5 eV that cross-section has risen further, to 44. The sphere's plasmon needs ε₁ near −3.5 and a small ε₂.", "From 1.12 eV to 1.59 eV, ε₁ is negative for one polarisation and positive for another, and that is the widest of several such stretches. But to count as hyperbolic it has to be larger in size than ε₂ in both, and no such range is 0.05 eV wide. Within that stretch it comes nearest at 1.30 eV, where ε is −8.9 + 14i across c and 5.5 + 8.2i along c."]}, "run_times": {"this_property": ["r²SCAN single point with independent-particle optics (6 atoms, 588 k-points, 147-point k-mesh for the optics, 106 bands, k·p interpolation between the k-points): 60 s on 4 vCPUs (AMD EPYC)."]}}